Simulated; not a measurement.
{"formula": "Ti2NiAl", "space_group": "I4/mmm", "property": "optical response and colour of a metal", "method": {"name": "r²SCAN", "program": "dft", "known_error": "In our tests on 21 metals, its reflectance near 633 nm missed the measured one by 4 percentage points in the median, but by 19 to 28 in copper, TiN and AuAl₂, and in an earlier test by 38 in VN."}, "notes": ["The spectrum is that of independent particles, without local fields or spin–orbit coupling. The free electrons' damping isn't calculated, but taken as 0.1 eV. The transitions between bands are smeared by 0.1 eV, and their lifetimes, which would smooth peaks and dips, are left out.", "A reflectance is a flat surface's at normal incidence, and the colour is that of its mirror reflection in daylight. They and ε are means over polarisations. The film is free-standing and has that mean ε, and the sunlight is AM1.5G. The sphere is far smaller than the wavelength, and a value for a range is a mean over photon energy. The dip is the lowest clear local minimum from 390 to 750 nm, and its place is only rough.", "These are the figures of the magnetic order that is given, and can change much with that order. The plasma energy and colour can be far off if the moments are false.", "The lowest plasmon is taken as the first energy at which ε₁ rises through zero with an ε₂ under 2, or under 5 if that zero is sharp. The strongest peak of energy loss can lie far higher. Over 8 eV ε₁ often grazes zero, so the plasmon can be many eV wide, and another zero could have counted. Its energy hasn't been tested against measurement.", "The remaining notes are on the crystal's structure and ground state.", "r²SCAN can give a metal moments that are too large, or that the real one lacks, and can choose the wrong order."], "structure": {"cell": {"a": 4.165, "c": 13.441}, "sites": [["Ti", "4c", 0, 0.5, 0], ["Ti", "4e", 0, 0, 0.1396], ["Ni", "4d", 0, 0.5, 0.25], ["Al", "4e", 0, 0, 0.3548]], "relaxed_in": "r²SCAN", "starting_structure": "a calculated one from the Alexandria database"}, "values": {"unscreened_plasma_energy_of_free_electrons_eV": 2.78, "least_unscreened_plasma_energy_over_polarisations_eV": 1.98, "polarisation_of_plasmon_and_onset": "across c", "lowest_plasmon_eV": 16.71, "interband_onset_eV": null, "reflectance_percent": {"450 nm": 53, "550 nm": 49, "633 nm": 49, "650 nm": 50}, "permittivity_at_633_nm": {"ε1": 3.5, "ε2": 18}, "dip_in_reflectance": {"wavelength_nm": 600, "reflectance_percent": 48}, "interband_ε2": {"0.5 eV": 64, "0.75 eV": 42, "1 eV": 38, "1.25 eV": 36, "1.5 eV": 25, "2 eV": 18, "3 eV": 17, "5 eV": 9.4}, "colour_CIELAB": {"L*": 76, "a*": 0, "b*": -3, "C*": 3}, "sunlight_absorbed_by_an_opaque_piece_percent": 44, "daylight_through_a_10_nm_film_percent": 23, "width_of_hyperbolic_range_eV": 0.0, "absorption_of_a_small_sphere_in_water_um2_per_um3": {"400 to 700 nm": 13, "700 to 1350 nm": 5.2}, "mean_interband_ε2_from_800_to_2500_nm": 39}, "ground_state": {"method": "r²SCAN", "program": "dft", "energy_above_hull_meV_per_atom": 24, "magnetic_order": "antiferromagnetic"}, "notes_on_the_results": {"notes": ["The free electrons' plasma energy is 2.78 eV (3.1 across c and 2.0 along c). The plasmon is given for light polarised across c, where the crystal conducts best. That polarisation's ε₁ first rises through zero at 0.83 eV, but with an ε₂ of 44 that is too damped to count as a plasmon. The lowest zero that is sharp, or has little loss, is the plasmon at 16.71 eV.", "For light polarised across c, the ε₂ of the transitions between bands is already over 1 at 0.3 eV, the lowest energy that is looked at, so no onset is given. A clear window, in which it stays under 1 just above the plasmon, is looked for only where the plasmon lies under 5 eV.", "At 633 nm, depending on the polarisation, it reflects 47% across c and 53% along c, a contrast of 5 points by the unrounded values.", "The absorption of a small sphere of it in water has no strong, clear peak between 0.5 and 5 eV, but rises to 56 μm² per μm³ by 5 eV. The sphere's plasmon needs ε₁ near −3.5 and a small ε₂.", "From 1.25 eV to 1.80 eV, ε₁ is negative for one polarisation and positive for another, and that is the widest of several such stretches. But to count as hyperbolic it has to be larger in size than ε₂ in both, and no such range is 0.05 eV wide. Within that stretch it comes nearest at 1.64 eV, where ε is −3.0 + 19i across c and 3.7 + 21i along c."]}, "run_times": {"this_property": ["r²SCAN single point with independent-particle optics (8 atoms, 800 k-points, 67 empty bands, k·p interpolation between the k-points, spin-polarised): 12 min on 16 vCPUs (AMD EPYC)."]}}